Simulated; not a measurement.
{"material": "amorphous Sb₁₀Te₈₂Se₈", "family": "selector and phase-change alloys", "design": {"base": "Te", "second": "Sb", "second_percent": 10, "third": "Se", "third_percent": 8, "fourth": null, "fourth_percent": 0}, "nominal_atomic_percent": {"Sb": 10.0, "Se": 8.0, "Te": 82.0}, "method": "One cell of this glass. A learned potential (a NEP) made a melt of about 100 atoms at 1400 K. The DFT code then cooled it on r²SCAN+rVV10's own forces, from 1200 to 300 K at 14 K/ps under 0.3 GPa, at Γ, with large-core PAW datasets, a cutoff of 300 eV, a smearing of 0.15 eV, steps of 10 fs and a loose convergence of the electrons. It then relaxed the atoms and the volume at 0 K, with its usual datasets. One cell's values scatter about the glass's. The load was chosen to bring six trial glasses near their measured densities when a learned potential cooled them. So fast a quench leaves more disorder than a real glass has, and the composition may really crystallise or unmix. The DFT code calculated the cells in r²SCAN+rVV10 at Γ, without spin. A cell counts as relaxed if no force is over 0.15 eV/Å. A learned potential proposes how the ions follow a strain or a field, and directions in which it slides are pinned. That can leave one cell's modulus a fifth too high. The moduli are Voigt's averages, an upper bound. Neighbours are counted within 0.4 Å of the sum of their covalent radii but not across four-membered rings, and their means are over the atoms. The mean bond length averages each kind of bond's median. The formation energy is from the elements' crystals, in the same build and at the same cutoff but on their own k-meshes, with no correction. The electrons' responses are plain r²SCAN's. ε∞ and the Born charges are by perturbation theory, on a shifted 2×2×2 mesh. The spectrum is the DFT code's, of independent electrons on a 2×2×2 mesh, with the empty bands raised by HSE06's shift. Tauc's line is fitted where α is 100,000 to 400,000 per cm. The index is at 1550 nm, from that spectrum alone. The index leaves out the defects' absorption, below the Tauc gap or under 0.25 eV in r²SCAN. From that cut up to the foot of the range of Tauc's fit, or to 0.2 eV above the cut if that is higher, ε₂ is capped by a curve of Tauc's form, (1 − cut/E)², which is scaled to meet the spectrum there, so that ε₂ falls to zero with no step. That shape is a choice. The cut, and the share of ε₂ that the cap keeps, are the whole glass's. A nearly gapless cell's index can be a fifth from the others'. In plain r²SCAN this cell's gap is 0.29 eV at Γ, but 0.05 eV on the spectrum's mesh, so a gap at Γ overstates its band gap.", "check_against_measurements": "None of these values has been checked against measurements.", "atoms_in_the_cell": {"Sb": 10, "Se": 8, "Te": 82}, "density_g_per_cm3": 5.615, "youngs_modulus_gpa": null, "mean_coordination": 2.2, "mean_bond_length_angstrom": 2.788, "formation_energy_ev_per_atom": 0.074, "refractive_index": 4.306, "tauc_gap_ev": 0.846, "bulk_modulus_gpa": null, "shear_modulus_gpa": null, "hse06_gap_between_levels_at_gamma_ev": 0.396, "failures": ["It gave no response to a field. Its gap in r²SCAN is under 0.25 eV, at Γ or on a 2×2×2 mesh, which is too narrow for a response to a field."], "structure_relaxed_by_dft": {"cubic_cell_side_angstrom": 15.385, "positions_angstrom": {"Sb": [[9.689, 2.417, 7.654], [3.772, 10.038, 14.489], [15.056, 12.991, 4.893], [0.833, 7.115, 13.734], [7.321, 13.495, 9.035], [11.021, 9.373, 9.911], [8.259, 6.992, 7.956], [13.993, 11.859, 10.145], [11.665, 11.86, 2.317], [9.561, 1.886, 2.142]], "Se": [[9.007, 14.636, 10.679], [11.433, 11.924, 9.567], [13.274, 6.055, 1.286], [14.994, 9.181, 14.933], [14.831, 13.627, 8.472], [9.815, 7.621, 6.04], [5.7, 12.146, 10.621], [7.739, 2.666, 9.37]], "Te": [[15.034, 12.887, 14.051], [1.449, 10.662, 0.628], [6.963, 11.245, 2.551], [1.786, 6.483, 7.553], [8.154, 8.055, 14.218], [12.206, 8.026, 13.337], [15.347, 7.372, 2.245], [6.43, 8.263, 11.079], [5.406, 0.038, 8.22], [8.805, 14.632, 1.404], [2.727, 2.809, 13.664], [0.408, 1.24, 4.718], [8.35, 9.63, 9.048], [5.72, 3.518, 2.102], [12.087, 8.468, 7.405], [2.587, 9.188, 6.398], [9.955, 5.277, 3.07], [12.797, 13.474, 6.506], [3.672, 13.586, 4.711], [12.012, 10.778, 13.671], [10.559, 13.319, 4.524], [6.767, 7.34, 1.158], [11.277, 7.474, 0.523], [13.203, 3.095, 8.281], [0.169, 1.673, 8.161], [8.301, 0.246, 6.58], [11.329, 1.212, 4.242], [8.309, 8.824, 2.925], [9.008, 4.65, 14.806], [1.661, 12.841, 12.114], [0.459, 4.382, 11.613], [5.691, 3.718, 7.038], [5.801, 14.506, 3.024], [14.545, 8.307, 11.02], [3.993, 2.081, 11.133], [0.322, 1.204, 1.92], [13.139, 14.225, 12.354], [14.414, 4.992, 14.004], [14.798, 6.258, 6.195], [2.991, 0.664, 5.621], [10.89, 14.64, 14.778], [8.094, 4.612, 5.082], [12.489, 9.596, 3.714], [7.854, 0.196, 12.814], [10.384, 5.849, 9.484], [8.619, 4.417, 11.05], [6.895, 11.698, 5.311], [11.509, 1.189, 9.464], [4.756, 12.672, 14.806], [2.983, 14.756, 9.53], [7.222, 2.009, 4.143], [5.503, 6.868, 4.332], [13.22, 3.175, 3.668], [14.046, 13.299, 2.287], [9.612, 11.55, 12.587], [4.89, 8.153, 8.723], [14.375, 1.32, 11.975], [6.94, 2.752, 15.076], [5.22, 15.241, 12.415], [1.126, 0.479, 13.753], [2.113, 3.644, 8.603], [4.872, 11.222, 8.388], [0.527, 5.17, 3.81], [3.382, 8.595, 3.841], [4.647, 5.585, 14.153], [7.753, 10.813, 14.532], [4.084, 4.477, 4.868], [1.738, 3.57, 1.275], [14.698, 9.526, 8.455], [14.97, 10.136, 4.92], [3.936, 7.007, 11.9], [2.619, 6.579, 0.578], [4.291, 0.826, 1.402], [9.531, 10.972, 5.695], [11.867, 5.194, 5.07], [2.232, 12.318, 8.235], [2.476, 10.187, 11.976], [10.729, 3.121, 13.299], [12.009, 1.689, 0.058], [4.796, 5.185, 9.288], [2.598, 14.047, 0.575], [13.96, 5.697, 9.989]]}}, "notes_on_the_results": {"why_null": "Values of youngs_modulus_gpa, bulk_modulus_gpa and shear_modulus_gpa that aren't known to be sound are left out."}, "run_times": ["melt and quench on a learned NEP in LAMMPS, and an anneal on PET-MAD-S 1.6, of which only 4 hot melts are used here, 6 runs (100 atoms): 631 to 979 s each on 4 vCPUs (AMD EPYC, Intel Xeon).", "r²SCAN+rVV10 dynamics in the DFT code, for one of a quench's four stages, 16 runs (100 atoms): 185 to 320 s each on one H100.", "r²SCAN+rVV10 relaxation, 4 runs (100 atoms): 131 to 241 s each on 8 vCPUs (AMD EPYC).", "r²SCAN optical spectrum and HSE06 levels in the DFT code, 4 runs (100 atoms): 136 to 323 s each on 16 vCPUs (AMD EPYC, Intel Xeon).", "r²SCAN+rVV10 elastic constants in the DFT code, with the ions' moves proposed by the learned potential PET-MAD-S 1.6, 4 runs (100 atoms): 202 to 595 s each on 16 vCPUs (AMD EPYC, Intel Xeon).", "r²SCAN response to a field in the DFT code, 2 runs (100 atoms): 30 to 40 s each on one H100.", "r²SCAN+rVV10 force constants in the DFT code, along moves proposed by the learned potential PET-MAD-S 1.6, 2 runs (100 atoms): 139 to 206 s each on 16 vCPUs (AMD EPYC, Intel Xeon)."]}